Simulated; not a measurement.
{"formula": "ScFeCo", "space_group": "Imma", "property": "band gap", "method": {"name": "HSE06, without phonons or spin–orbit coupling", "program": "dft", "known_error": "In our tests HSE06 closed several narrow gaps, of up to 0.3 eV, and an optical one of 0.75 eV. A zero can also be false where the real crystal has a lower symmetry."}, "notes": ["The remaining notes are on the crystal's structure and ground state.", "r²SCAN can give a metal moments that are too large, or that the real one lacks, and can choose the wrong order."], "values": {"band_gap_eV": 0.0}, "structure": {"cell": {"a": 5.02, "b": 4.999, "c": 6.807}, "sites": [["Sc", "4e", 0, 0.25, 0.6286], ["Fe", "4c", 0.25, 0.25, 0.25], ["Co", "4a", 0, 0, 0]], "relaxed_in": "r²SCAN", "starting_structure": "a calculated one from the Open Quantum Materials Database"}, "ground_state": {"method": "r²SCAN", "program": "dft", "energy_above_hull_meV_per_atom": 0, "band_gap_eV": 0.0, "magnetic_order": "ferrimagnetic"}, "notes_on_the_results": {"notes": ["Neither spin has a gap at the Fermi level in HSE06."]}, "run_times": {"this_property": ["HSE06 single point with band energies (6 atoms, 6×6×6 k-mesh, bands at 5 k-points, spin-polarised): 35 s on 16 vCPUs (AMD EPYC).", "HSE06 single point (6 atoms, 6×6×6 k-mesh, spin-polarised): 27 s on 16 vCPUs (AMD EPYC).", "Together these used 17 vCPU-minutes."]}}